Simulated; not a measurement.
{"formula": "CdGa4P4S", "space_group": "R3m", "property": "elastic stiffness", "method": {"name": "r²SCAN, from the stresses under strains of about 1% with the atoms relaxed, at 0 K", "program": "dft", "known_error": "In our tests of r²SCAN on semiconductors and insulators without moments, the bulk modulus was typically 6% from the measured one (167 crystals), and the shear modulus 4%, mostly too high (57)."}, "notes": ["The constants are the independent ones, in Voigt's notation, with x along a and y in the plane of a and b.", "The first three moduli are a polycrystal's, as Hill's means of Reuss's and Voigt's bounds, and they give the sound speeds and the Debye temperature. The hydrostatic bulk modulus is a single crystal's, in the limit of zero pressure. The minimum conductivity is Cahill's estimate of what vibrations alone would carry in the same solid fully disordered, at high temperature, and isn't the crystal's.", "An elastically stable crystal can still have unstable vibrations.", "The remaining notes are on the crystal's structure and ground state.", "The gap in r²SCAN is typically 20 to 30% too narrow, by our tests."], "values": {"bulk_modulus_GPa": 81.4, "shear_modulus_GPa": 46.4, "young_modulus_GPa": 117, "poisson_ratio": 0.26, "elastically_stable": true, "elastic_constants_GPa": {"C11": 151, "C12": 47.2, "C13": 41.0, "C33": 172, "C44": 38.4, "C14": -12.4}, "density_g_per_cm3": 4.3, "hydrostatic_bulk_modulus_GPa": 81.4, "bulk_modulus_bounds_GPa": [81.4, 81.5], "shear_modulus_bounds_GPa": [43.9, 48.8], "universal_anisotropy_index": 0.56, "bulk_over_shear_modulus": 1.76, "young_moduli_along_x_y_z_GPa": [125, 125, 156], "linear_compressibilities_along_x_y_z_per_TPa": [4.26, 4.26, 3.77], "longitudinal_sound_speed_km_per_s": 5.77, "transverse_sound_speed_km_per_s": 3.28, "mean_sound_speed_km_per_s": 3.65, "debye_temperature_K": 393, "minimum_lattice_thermal_conductivity_W_per_m_K": 0.9}, "structure": {"cell": {"a": 3.885, "c": 48.454}, "sites": [["Cd", "3a", 0, 0, 0], ["Ga", "3a", 0, 0, 0.1969], ["Ga", "3a", 0, 0, 0.4007], ["Ga", "3a", 0, 0, 0.5947], ["Ga", "3a", 0, 0, 0.7988], ["P", "3a", 0, 0, 0.0516], ["P", "3a", 0, 0, 0.2459], ["P", "3a", 0, 0, 0.4497], ["P", "3a", 0, 0, 0.8478], ["S", "3a", 0, 0, 0.6421]], "relaxed_in": "r²SCAN", "starting_structure": "a calculated one, made by putting other elements into a structure from the Materials Project or the Crystallography Open Database and relaxing it with the learned potential PET-OMat"}, "ground_state": {"method": "r²SCAN", "program": "dft", "energy_above_hull_meV_per_atom": 21, "magnetic_order": "none"}, "run_times": {"this_property": ["r²SCAN relaxation in a fixed cell for the elastic constants, 4 runs (10 atoms, 121 k-points, 4 steps): 12 to 16 s each on 16 vCPUs (AMD EPYC), summing to 57 s.", "r²SCAN relaxation in a fixed cell for the elastic constants (10 atoms, 121 k-points, 3 steps): 17 s on 4 vCPUs (AMD EPYC).", "Together these used 16 vCPU-minutes."]}}